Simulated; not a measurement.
{"title": "Al in place of C, by its depth in H-covered diamond(001)-2×1", "sort": "surface segregation", "process": "epitaxy on diamond from the vapour, or its doping, pretreatment or contamination", "equation": "Al (deep) + C (shallow) → Al (shallow) + C (deep)", "surface": "H-covered diamond(001)-2×1: rows of dimers, eight to a cell. Each dangling bond bears H.", "series": [{"series": "surface segregation, as the crystal changes (dopant: Al; face: (001)-2×1; cover: H)", "what_changes": "the crystal", "here": "diamond"}, {"series": "surface segregation, as the dopant changes (crystal: diamond; face: (001)-2×1; cover: H)", "what_changes": "the dopant", "here": "Al"}, {"series": "surface segregation, as the face changes (dopant: Al; crystal: diamond; cover: H)", "what_changes": "the face", "here": "(001)-2×1"}, {"series": "surface segregation, as the cover changes (dopant: Al; crystal: diamond; face: (001)-2×1)", "what_changes": "the cover", "here": "H"}], "method": {"slab": "The slab has 14 atomic layers, and was built at the bulk's r²SCAN+rVV10 lattice constants. Its lowest two layers are held, as is the underside's ending of H on dimers. The top's reconstruction and cover were chosen, and weren't tested against others. The dopant was relaxed from the lattice's sites. No other form, such as an interstitial, was searched for. For this record DFT relaxed all but the 48 held atoms of the slab's 256 (AlC₂₂₃H₃₂), in a periodic cell of 10.06 by 10.06 Å at 90° (1.01 nm²) that is 25 Å high.", "dft": "Plane-wave PAW DFT in our DFT code, with a cutoff of 510 eV (around which the plane waves fade out), a 2×2 mesh of k-points shifted from Γ by 0.5 and 0.5 of a step, Gaussian smearing of 0.02 eV and a dipole correction. Each gas is one molecule in a box, at the same cutoff. Structures were converged on r²SCAN+rVV10's own forces, to 0.03 eV/Å unless a doubt says otherwise, by our optimiser, in which a learned potential only chooses the next point. Each energy is then a single point with a search for lower electronic states, magnetic ones included. The values in HSE06-D3(BJ), rev-vdW-DF2 and RPBE are such single points on r²SCAN+rVV10's structures, and not those methods' own minima or saddles. RPBE has no dispersion term, so can put a state that dispersion binds, as it does a large adsorbed molecule, far too high.", "search": "Each slab was relaxed by DFT from the built lattice, with no search for rebuilt forms, so a lower form may exist.", "warnings": "The optimiser's points go through the program's interface for dynamics, which can warn of a trajectory's energy whenever the search jumps to an unrelated structure. A real change of electronic state at a given structure shows against its single point, and is then listed as a doubt."}, "known_errors": ["This sort of step missed our check against measurements. Against 6 measured segregation enthalpies on Si(001) and Ge(001), r²SCAN+rVV10 was off by 0.29 eV on average (53% of their mean size), and too low in 4. On the same structures the error was 0.30 eV (53%) in HSE06-D3(BJ), 0.26 eV (47%) in rev-vdW-DF2, 0.28 eV (51%) in RPBE. Of 9 differences over 0.3 eV between those cases, r²SCAN+rVV10 had the right sign in 8, and was off by 0.39 eV (72%) on average. The references are all one laboratory's, from growth that may not have reached equilibrium, and no compound was checked.", "On our structures, mostly of non-metals, VASP's single points repeated 133 of r²SCAN+rVV10's barriers to 0.008 eV on average (1% of their mean size), and 159 reaction energies to 0.012 eV (1%). A finer k-mesh moved such values by under 0.01 eV on average (under 1%), and by 0.17 eV at most.", "Segregation energies can depend more on the k-mesh than that average, where the dopant gives a carrier. A dopant can also give its carrier to the surface's own states, and its energy then needn't have levelled off by the deep reference's layer.", "Energies are electronic ones, extrapolated to no smearing, with no zero-point, thermal or entropy terms and no spin–orbit coupling. They hold for this slab and coverage, and the slab's size wasn't varied for this case."], "doubts": ["Some of these results are doubtful; see the notes after them."], "values": [{"quantity": "segregation energy to the top atomic layer", "definition": "The neutral slab's energy with the Al atom there, less that with it in the ninth atomic layer, so it's negative where the shallower site is favoured. There is one Al atom to 101 Å² of the face, so neither state is the dilute bulk's. In a covered site the Al atom starts bonded to that site's H.", "eV": {"r²SCAN+rVV10": -5.37, "HSE06-D3(BJ)": -5.16, "rev-vdW-DF2": -5.3, "RPBE": -5.26}, "agreement": "The slab's 3 methods with dispersion agree on the sign, and span 0.21 eV, or 4% of r²SCAN+rVV10's value. RPBE, without dispersion, has the same sign as r²SCAN+rVV10."}, {"quantity": "segregation energy to the second atomic layer", "definition": "As for the value before, at this site.", "eV": {"r²SCAN+rVV10": -3.47, "HSE06-D3(BJ)": -3.36, "rev-vdW-DF2": -3.31, "RPBE": -3.27}, "agreement": "The slab's 3 methods with dispersion agree on the sign, and span 0.16 eV, or 5% of r²SCAN+rVV10's value. RPBE, without dispersion, has the same sign as r²SCAN+rVV10."}, {"quantity": "segregation energy to the third atomic layer (between the dimer rows)", "definition": "As for the value before, at this site.", "eV": {"r²SCAN+rVV10": -2.48, "HSE06-D3(BJ)": -2.42, "rev-vdW-DF2": -2.35, "RPBE": -2.34}, "agreement": "The slab's 3 methods with dispersion agree on the sign, and span 0.13 eV, or 5% of r²SCAN+rVV10's value. RPBE, without dispersion, has the same sign as r²SCAN+rVV10."}, {"quantity": "segregation energy to the third atomic layer (under a dimer row)", "definition": "As for the value before, at this site.", "eV": {"r²SCAN+rVV10": -0.75, "HSE06-D3(BJ)": -0.58, "rev-vdW-DF2": -0.7, "RPBE": -0.67}, "agreement": "The slab's 3 methods with dispersion agree on the sign, and span 0.17 eV, or 23% of r²SCAN+rVV10's value. RPBE, without dispersion, has the same sign as r²SCAN+rVV10."}, {"quantity": "segregation energy to the fourth atomic layer (between the dimer rows)", "definition": "As for the value before, at this site.", "eV": {"r²SCAN+rVV10": -1.41, "HSE06-D3(BJ)": -1.38, "rev-vdW-DF2": -1.36, "RPBE": -1.4}, "agreement": "The slab's 3 methods with dispersion agree on the sign, and span 0.05 eV, or 4% of r²SCAN+rVV10's value. RPBE, without dispersion, has the same sign as r²SCAN+rVV10."}, {"quantity": "segregation energy to the fourth atomic layer (under a dimer row)", "definition": "As for the value before, at this site.", "eV": {"r²SCAN+rVV10": 1.07, "HSE06-D3(BJ)": 1.18, "rev-vdW-DF2": 0.99, "RPBE": 0.99}, "agreement": "The slab's 3 methods with dispersion agree on the sign, and span 0.19 eV, or 18% of r²SCAN+rVV10's value. RPBE, without dispersion, has the same sign as r²SCAN+rVV10."}, {"quantity": "segregation energy to the sixth atomic layer", "definition": "As for the value before, at this site.", "eV": {"r²SCAN+rVV10": -0.03, "HSE06-D3(BJ)": -0.04, "rev-vdW-DF2": -0.03, "RPBE": -0.03}, "agreement": "The slab's 3 methods with dispersion agree on the sign, and span 0.01 eV."}, {"quantity": "segregation energy to the top atomic layer, with that site's H gone to the gas as ½ H₂", "definition": "The energy of the slab with a bare Al atom in its top layer and of half a H₂ molecule, less that of the wholly covered slab with the Al atom in the ninth atomic layer.", "eV": {"r²SCAN+rVV10": -3.87, "HSE06-D3(BJ)": -3.89, "rev-vdW-DF2": -3.92, "RPBE": -3.83}, "agreement": "The slab's 3 methods with dispersion agree on the sign, and span 0.05 eV, or 1% of r²SCAN+rVV10's value. RPBE, without dispersion, has the same sign as r²SCAN+rVV10."}], "states": {"about": "All of these are r²SCAN+rVV10's, unless a key names another method. An atom's number is its place in the cell, and a bonded neighbour is any atom within about 1.3 times the sum of the covalent radii, which at a saddle can be a mere contact. Atoms' moments are Hirshfeld's. A slab's gap and edges are those of the whole thin slab at its k-points, surface states and underside included, so they aren't the material's own. Those points omit Γ, so they can overstate even the slab's gap, and serve only to compare states. Where a molecule has no bound empty level, its LUMO is a state of its box. The dipole is the whole cell's, and is positive where its positive end is on top.", "each": [{"state": "Al in the top atomic layer", "formula": "AlC₂₂₃H₃₂", "forms_relaxed_by_dft": 1, "bonded_neighbours_Å": {"Al6": "H255 1.59, C7 1.98, C22 2.03, C26 2.03"}, "bader_charges_e": {"Al6": 2.31}, "moments_muB": {"cell": 1.0, "C26": 0.23, "C22": 0.23}, "gap_eV": {"r²SCAN+rVV10": 0.87, "HSE06-D3(BJ)": 1.56}, "band_edges_from_the_vacuum_eV": {"r²SCAN+rVV10": {"highest_filled": -4.1, "lowest_empty": -3.23}, "HSE06-D3(BJ)": {"highest_filled": -4.56, "lowest_empty": -3.0}}, "dipole_e_Å": -0.12, "positions_Å": "Al6 4.22 3.77 19.06; C7 6.14 3.77 18.53; C22 3.81 2.44 17.58; C26 3.81 5.10 17.58; H255 3.50 3.77 20.47"}, {"state": "Al in the second atomic layer", "formula": "AlC₂₂₃H₃₂", "forms_relaxed_by_dft": 1, "bonded_neighbours_Å": {"Al22": "C2 1.84, C6 1.84, C38 1.92, C39 2.16"}, "bader_charges_e": {"Al22": 2.36}, "moments_muB": {"cell": 1.0, "C39": 0.34, "C38": 0.12}, "gap_eV": {"r²SCAN+rVV10": 1.03, "HSE06-D3(BJ)": 1.74}, "band_edges_from_the_vacuum_eV": {"r²SCAN+rVV10": {"highest_filled": -3.81, "lowest_empty": -2.78}, "HSE06-D3(BJ)": {"highest_filled": -4.25, "lowest_empty": -2.5}}, "dipole_e_Å": 0.02, "positions_Å": "C2 4.40 0.95 18.79; C6 4.40 4.08 18.79; Al22 3.63 2.52 18.20; C38 2.40 2.52 16.73; C39 5.10 2.52 16.61"}, {"state": "Al in the third atomic layer (between the dimer rows)", "formula": "AlC₂₂₃H₃₂", "forms_relaxed_by_dft": 1, "bonded_neighbours_Å": {"Al38": "C21 1.78, C22 1.78, C50 1.89, C54 1.89, C34 2.50, C42 2.50"}, "bader_charges_e": {"Al38": 2.41}, "moments_muB": {"cell": 1.0, "C50": 0.22, "C54": 0.22}, "gap_eV": {"r²SCAN+rVV10": 0.75, "HSE06-D3(BJ)": 1.42}, "band_edges_from_the_vacuum_eV": {"r²SCAN+rVV10": {"highest_filled": -3.74, "lowest_empty": -2.99}, "HSE06-D3(BJ)": {"highest_filled": -4.21, "lowest_empty": -2.78}}, "dipole_e_Å": 0.0, "positions_Å": "C21 0.95 2.52 17.88; C22 4.09 2.52 17.88; C34 2.52 0.02 16.86; Al38 2.52 2.52 17.05; C42 2.52 5.01 16.86; C50 2.52 1.14 15.76; C54 2.52 3.89 15.76"}, {"state": "Al in the third atomic layer (under a dimer row)", "formula": "AlC₂₂₃H₃₂", "forms_relaxed_by_dft": 1, "bonded_neighbours_Å": {"Al39": "8 C at 1.81 to 2.27"}, "bader_charges_e": {"Al39": 2.43}, "moments_muB": {"cell": 1.0, "C22": 0.18, "C23": 0.18}, "gap_eV": {"r²SCAN+rVV10": 0.58, "HSE06-D3(BJ)": 1.2}, "band_edges_from_the_vacuum_eV": {"r²SCAN+rVV10": {"highest_filled": -3.21, "lowest_empty": -2.63}, "HSE06-D3(BJ)": {"highest_filled": -3.57, "lowest_empty": -2.37}}, "dipole_e_Å": 0.19, "positions_Å": "C2 4.08 1.24 18.49; C3 5.99 1.24 18.50; C6 4.08 3.79 18.50; C7 5.99 3.79 18.50; C22 3.51 2.52 17.97; C23 6.56 2.52 17.97; Al39 5.03 2.51 16.88; C51 5.03 1.12 15.73; C55 5.03 3.91 15.73"}, {"state": "Al in the fourth atomic layer (between the dimer rows)", "formula": "AlC₂₂₃H₃₂", "forms_relaxed_by_dft": 1, "bonded_neighbours_Å": {"Al54": "C69 1.79, C70 1.79, C38 1.85, C42 1.85, C50 2.51, C58 2.51"}, "bader_charges_e": {"Al54": 2.41}, "moments_muB": {"cell": 1.0, "C42": 0.22, "C38": 0.22}, "gap_eV": {"r²SCAN+rVV10": 0.17, "HSE06-D3(BJ)": 0.78}, "band_edges_from_the_vacuum_eV": {"r²SCAN+rVV10": {"highest_filled": -3.18, "lowest_empty": -3.01}, "HSE06-D3(BJ)": {"highest_filled": -3.61, "lowest_empty": -2.83}}, "dipole_e_Å": 0.26, "positions_Å": "C38 2.52 2.33 17.09; C42 2.52 5.21 17.09; C50 2.52 1.26 15.92; Al54 2.52 3.77 15.93; C58 2.52 6.29 15.92; C69 1.11 3.77 14.82; C70 3.92 3.77 14.82"}, {"state": "Al in the fourth atomic layer (under a dimer row)", "formula": "AlC₂₂₃H₃₂", "forms_relaxed_by_dft": 1, "bonded_neighbours_Å": {"Al55": "10 C at 1.75 to 2.55"}, "bader_charges_e": {"Al55": 2.41}, "moments_muB": {"cell": 1.0, "C71": 0.18, "C70": 0.14}, "gap_eV": {"r²SCAN+rVV10": 0.2, "HSE06-D3(BJ)": 0.57}, "band_edges_from_the_vacuum_eV": {"r²SCAN+rVV10": {"highest_filled": -3.5, "lowest_empty": -3.29}, "HSE06-D3(BJ)": {"highest_filled": -3.82, "lowest_empty": -3.25}}, "dipole_e_Å": -0.09, "positions_Å": "C39 5.03 2.32 16.76; C43 5.03 5.23 16.76; C54 2.49 3.77 15.89; Al55 5.03 3.77 15.79; C56 7.57 3.77 15.89; C70 3.55 3.77 14.80; C71 6.52 3.77 14.80; C86 3.73 2.50 14.03; C87 6.33 2.50 14.03; C90 3.73 5.04 14.03; C91 6.33 5.04 14.03"}, {"state": "Al in the sixth atomic layer", "formula": "AlC₂₂₃H₃₂", "forms_relaxed_by_dft": 1, "bonded_neighbours_Å": {"Al86": "C70 1.77, C66 1.77, C103 1.77, C102 1.83, C51 2.50, C55 2.50, C85 2.54"}, "bader_charges_e": {"Al86": 2.41}, "moments_muB": {"cell": 1.0, "C102": 0.26}, "gap_eV": {"r²SCAN+rVV10": 0.26, "HSE06-D3(BJ)": 0.82}, "band_edges_from_the_vacuum_eV": {"r²SCAN+rVV10": {"highest_filled": -3.39, "lowest_empty": -3.13}, "HSE06-D3(BJ)": {"highest_filled": -3.81, "lowest_empty": -3.0}}, "dipole_e_Å": -0.01, "positions_Å": "C51 5.03 1.23 15.82; C55 5.03 3.80 15.82; C66 3.72 1.06 15.09; C70 3.72 3.97 15.09; C85 1.24 2.52 14.06; Al86 3.78 2.52 14.08; C102 2.30 2.52 13.01; C103 5.20 2.52 13.02"}, {"state": "Al in the ninth atomic layer", "formula": "AlC₂₂₃H₃₂", "forms_relaxed_by_dft": 1, "bonded_neighbours_Å": {"Al134": "8 C at 1.77 to 2.55"}, "bader_charges_e": {"Al134": 2.41}, "moments_muB": {"cell": 1.0, "C118": 0.25}, "gap_eV": {"r²SCAN+rVV10": 0.25, "HSE06-D3(BJ)": 0.78}, "band_edges_from_the_vacuum_eV": {"r²SCAN+rVV10": {"highest_filled": -3.18, "lowest_empty": -2.94}, "HSE06-D3(BJ)": {"highest_filled": -3.55, "lowest_empty": -2.77}}, "dipole_e_Å": 0.2, "positions_Å": "C118 2.31 3.77 12.43; C119 5.22 3.77 12.43; C133 1.25 3.77 11.39; Al134 3.80 3.77 11.38; C135 6.35 3.77 11.41; C150 3.74 2.32 10.37; C154 3.74 5.22 10.37; C167 5.04 2.49 9.62; C171 5.04 5.06 9.62"}, {"state": "Al in the top atomic layer, without that site's H", "formula": "AlC₂₂₃H₃₁", "forms_relaxed_by_dft": 1, "bonded_neighbours_Å": {"Al6": "C26 1.86, C22 1.86, C7 1.94, C39 2.54, C43 2.54"}, "bader_charges_e": {"Al6": 2.17}, "gap_eV": {"r²SCAN+rVV10": 1.03, "HSE06-D3(BJ)": 1.75}, "band_edges_from_the_vacuum_eV": {"r²SCAN+rVV10": {"highest_filled": -3.44, "lowest_empty": -2.42}, "HSE06-D3(BJ)": {"highest_filled": -3.86, "lowest_empty": -2.1}}, "dipole_e_Å": 0.28, "positions_Å": "Al6 4.26 3.77 18.77; C7 6.19 3.77 18.54; C22 3.78 2.38 17.63; C26 3.78 5.16 17.63; C39 5.02 2.53 16.68; C43 5.02 5.02 16.68"}, {"state": "H₂ in the gas", "formula": "H₂", "bonded_neighbours_Å": {"H1": "H2 0.74"}, "bader_charges_e": {"H1": 0.0}, "homo_lumo_gap_eV": {"r²SCAN+rVV10": 10.91, "HSE06-D3(BJ)": 11.48}}]}, "notes_on_the_results": {"doubts": ["As DFT relaxed the state “Al in the top atomic layer”, Al6–C39 and Al6–C43 parted."]}, "run_times": ["r²SCAN+rVV10 relaxation in our DFT code, with the learned potential PET-MAD choosing the steps, 9 runs (255 to 256 atoms): 308 to 835 s each on 16 vCPUs (AMD EPYC, Intel Xeon).", "r²SCAN+rVV10 single point in our DFT code, with a search for lower electronic states, 9 runs (255 to 256 atoms): 278 to 558 s each on 16 vCPUs (AMD EPYC, AMD EPYC 9755, Intel Xeon).", "r²SCAN+rVV10 relaxation of a molecule in our DFT code, with the learned potential PET-MAD choosing the steps (2 atoms): 15 s on 8 vCPUs (AMD EPYC).", "r²SCAN+rVV10 single point of a molecule in our DFT code, with a search for lower electronic states (2 atoms): 18 s on 8 vCPUs (AMD EPYC).", "rev-vdW-DF2 single point in our DFT code, with a search for lower electronic states, 9 runs (255 to 256 atoms): 179 to 602 s each on 16 vCPUs (AMD EPYC, Intel Xeon).", "RPBE single point in our DFT code, with a search for lower electronic states, 9 runs (255 to 256 atoms): 125 to 414 s each on 16 vCPUs (AMD EPYC, Intel Xeon).", "HSE06-D3(BJ) single point in our DFT code, with a search for lower electronic states, 9 runs (255 to 256 atoms): 22 to 34 s each on one H100.", "rev-vdW-DF2 single point of a molecule in our DFT code, with a search for lower electronic states (2 atoms): 9 s on 8 vCPUs (AMD EPYC).", "RPBE single point of a molecule in our DFT code, with a search for lower electronic states (2 atoms): 6 s on 8 vCPUs (AMD EPYC).", "HSE06-D3(BJ) single point of a molecule in our DFT code, with a search for lower electronic states (2 atoms): 9 s on 8 vCPUs (AMD EPYC).", "ωB97M-V single point of a molecule in our DFT code, with a search for lower electronic states (2 atoms): 22 s on 8 vCPUs (AMD EPYC)."]}